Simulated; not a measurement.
{"formula": "NH4NiGa2(PO4)3·2H2O", "space_group": "C2/c", "property": "orbital make-up of the electronic states", "method": {"name": "r²SCAN+U (U = 2.4 eV on Ni), with Löwdin's projections of the states", "program": "our DFT code", "known_error": "In our tests on eleven compounds of Cr to Ni, VASP's U, which acts on other orbitals than our DFT code's, gave the d states 1 to 9 points more of the valence edge, in one made the lowest empty state another band's, and moved the d states' centre up by up to 0.4 eV and the anion's p down by up to 0.6 in the five where those were compared, while another choice of orbitals often changes a share by 10 to 60% of itself."}, "notes": ["Our DFT code projects the states on free atoms' orbitals, made orthogonal by Löwdin's method, and our own script averages over energy, so counts and shares are approximate.", "A shell's centre is the mean energy of the middle 80% of its filled states, over all its element's atoms, and its marks are the means around their 10% and 90% points. Its count includes its share of the bonds, so a formally empty shell has one too.", "What a shell has below the lowest energy that is counted, as in the 2s bands of N, O and F, is left out, so its count can be short.", "Energies are from the valence-band top, and states are counted down to −12 eV, or −17 for Ga 4s. A shell may have gaps between its marks, so its centre is a mean and needn't be a level. Weight in a distant band can pull a mark far out, and the centre too.", "The U lowers the filled states of the shell that it acts on and raises the empty ones, so these figures depend on its size.", "The shares of the highest filled and the lowest empty state are means over any states that are degenerate with them. Those within 0.3 eV can differ, since a flatter band nearby can outweigh that state.", "The rest of the states lies in shells that aren't named, such as most elements' outer s, or in no orbital, as between the atoms. Most metals' empty p shells aren't projected on, so their neighbours' counts and shares take in part of that weight.", "The remaining notes are on the crystal's structure and ground state.", "In our tests on oxides of divalent Mn or Ni, the gap in r²SCAN with a U was mostly too narrow, by up to 1.8 eV.", "r²SCAN+U can choose the wrong magnetic order, or give one to a crystal that really has none."], "caution": "The crystal's structure or ground state is in some doubt; see the notes after the results.", "values": {"filled_shells": {"N 2p": {"electrons_per_atom": 4.2, "centre_eV": -7.23, "lower_mark_eV": -7.7, "upper_mark_eV": -5.8}, "H 1s": {"electrons_per_atom": 0.4, "centre_eV": -7.21, "lower_mark_eV": -7.7, "upper_mark_eV": -5.3}, "Ni 3d": {"electrons_per_atom": 8.2, "centre_eV": -2.02, "lower_mark_eV": -4.7, "upper_mark_eV": -0.4}, "Ga 4s": {"electrons_per_atom": 0.5, "centre_eV": -7.65, "lower_mark_eV": -9.3, "upper_mark_eV": -3.9}, "Ga 4p": {"electrons_per_atom": 0.8, "centre_eV": -5.25, "lower_mark_eV": -8.0, "upper_mark_eV": -2.4}, "P 3p": {"electrons_per_atom": 1.1, "centre_eV": -5.17, "lower_mark_eV": -7.0, "upper_mark_eV": -2.8}, "O 2p": {"electrons_per_atom": 5.0, "centre_eV": -3.09, "lower_mark_eV": -6.9, "upper_mark_eV": -0.7}}, "shares_within_0.3_eV_of_the_valence_band_top_percent": {"O 2p": 79, "Ni 3d": 19, "the rest": 2}, "shares_within_0.3_eV_of_the_conduction_band_bottom_percent": {"Ni 3d": 86, "O 2p": 8, "P 3p": 1, "the rest": 4}, "shares_of_the_highest_filled_state_percent": {"O 2p": 83, "Ni 3d": 14, "the rest": 2}, "shares_of_the_lowest_empty_state_percent": {"Ni 3d": 84, "O 2p": 7, "P 3p": 2, "Ga 4s": 1, "the rest": 5}, "other_spins_edge_below_the_valence_band_top_eV": 0.14, "other_spins_edge_above_the_conduction_band_bottom_eV": 0.23, "top_and_bottom_have_opposite_spins": true}, "structure": {"cell": {"a": 13.309, "b": 10.105, "c": 8.89, "beta": 107.51}, "sites": [["N", "4e", 0, 0.127, 0.25], ["H", "8f", 0.0373, 0.1867, 0.3422], ["H", "8f", 0.0523, 0.0655, 0.2184], ["H", "8f", 0.1404, 0.2756, 0.0438], ["H", "8f", 0.1456, 0.1276, 0.9934], ["Ni", "4e", 0, 0.7754, 0.25], ["Ga", "8f", 0.171, 0.4261, 0.5683], ["P", "4e", 0, 0.5008, 0.25], ["P", "8f", 0.211, 0.1267, 0.6797], ["O", "8f", 0.0575, 0.4085, 0.3853], ["O", "8f", 0.073, 0.4012, 0.6994], ["O", "8f", 0.1001, 0.1011, 0.687], ["O", "8f", 0.0987, 0.2036, 0.9814], ["O", "8f", 0.2053, 0.4086, 0.1609], ["O", "8f", 0.2274, 0.0411, 0.5458], ["O", "8f", 0.2365, 0.2724, 0.657]], "relaxed_in": "r²SCAN+U (U = 2.4 eV on Ni)", "starting_structure": "a calculated one from the Materials Project"}, "ground_state": {"method": "r²SCAN+U", "program": "our DFT code", "energy_above_hull_meV_per_atom": 0, "magnetic_order": "ferromagnetic", "kind_of_order_is_decided_in_this_method": false}, "notes_on_the_results": {"notes": ["The remaining notes are on the crystal's structure and ground state.", "The magnetic order is undecided, since the lowest states are too close to rank with confidence.", "The gap depends on the order: in r²SCAN+U and on the same k-points, another state, with opposed spins and no net moment, has a gap that is 0.05 eV wider."]}, "run_times": {"this_property": ["Our DFT code, r²SCAN+U single point with density of states (58 atoms, 48 k-points, 7×7×7 k-mesh for the density of states, spin-polarised): 6.2 min on 16 vCPUs (AMD EPYC)."]}}